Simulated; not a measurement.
{"formula": "LiFeAs2O7", "space_group": "C2", "property": "effective masses", "method": {"name": "r²SCAN+U without spin–orbit coupling or phonons, as the bare bands' conductivity masses, averaged over each edge's carriers at 300 K", "program": "The DFT code and BoltzTraP2 26.3.1"}, "notes": ["A carrier's mass is the harmonic mean over directions.", "The distance to the next band is the least at one k-point, among the states within 0.1 eV of the edge.", "The moments are held in their order, which a real crystal may have lost at 300 K. Another order, even of nearly the same energy, can halve or double a heavy mass.", "Values are capped at 50 mₑ. A heavier mass is only rough, and the interpolation's noise can make it far too light.", "These masses can depend strongly on the U, and with the same U two codes differed by a quarter in one of our tests. Real carriers in such a crystal may hop as small polarons, which are left out.", "The remaining notes are on the crystal's structure and ground state.", "In our tests on oxides, the gap in r²SCAN with a U missed measured ones by 0.5 eV on average, and was about as often too wide as too narrow.", "r²SCAN+U can choose the wrong magnetic order, or give one to a crystal that really has none."], "caution": "Some of these results are doubtful; see the notes after them.", "structure": {"cell": {"a": 6.698, "b": 8.316, "c": 4.759, "beta": 104.14}, "sites": [["Li", "2a", 0, 0, 0], ["Fe", "2a", 0, 0.6231, 0], ["As", "4c", 0.2164, 0.2864, 0.4078], ["O", "2b", 0, 0.2065, 0.5], ["O", "4c", 0.1073, 0.8063, 0.2759], ["O", "4c", 0.169, 0.4666, 0.2564], ["O", "4c", 0.251, 0.6429, 0.8251]], "relaxed_in": "r²SCAN+U (U = 2.5 eV on Fe)", "starting_structure": "a calculated one from the Materials Project"}, "values": {"electron_mass_mₑ": "over 50", "electron_masses_by_direction_mₑ": {"at 5° from a": "over 50", "along b": "over 50", "at 5° from the normal to the ab plane": "over 50"}, "electron_density_of_states_mass_mₑ": 30, "effective_density_of_conduction_states_at_300_K_per_cm3": 4.2e+21, "distance_to_the_next_conduction_band_of_its_spin_eV": 0.03, "hole_mass_mₑ": 3.9, "hole_masses_by_direction_mₑ": {"at 23° from [101]": 1.8, "along b": 6.9, "at 3° from [10−1]": 21}, "hole_density_of_states_mass_mₑ": 10, "effective_density_of_valence_states_at_300_K_per_cm3": 8.5e+20, "distance_to_the_next_valence_band_of_its_spin_eV": 0.02}, "ground_state": {"method": "r²SCAN+U", "program": "dft", "energy_above_hull_meV_per_atom": 0, "magnetic_order": "antiferromagnetic"}, "notes_on_the_results": {"notes": ["Electrons: 64 mₑ at 5° from a, 74 along b and 160 at 5° from the normal to the ab plane, with a harmonic mean of 84. Their density-of-states mass, with all bands and valleys, is 30.3 mₑ. At the edge's own wavevector, the next band of its spin lies 0.08 eV higher. Among the states within 0.1 eV of the edge, that vertical distance falls to about 0.03 eV.", "The magnetic cell is twice as large as the crystal's primitive cell. That folds the bands, so the next band can be the same one, brought from another wavevector."], "on_the_method": {"known_error": "We have no test on magnets or on bands as narrow as its electrons' and holes', whose masses depend strongly on the functional and the U, and whose real carriers often hop as small polarons."}}, "run_times": {"this_property": ["r²SCAN+U single point with band energies, 6 runs (22 atoms, 144 k-points, spin-polarised): from 15 s (bands at 1 k-point) to 1.7 min (bands at 320 k-points) on 16 vCPUs (AMD EPYC), summing to 6.2 min.", "BoltzTraP2, band interpolation and Boltzmann transport (22 atoms, 18 bands, 456 irreducible k-points): 9 s on 4 vCPUs (AMD EPYC).", "Together these used 1.7 vCPU-hours."]}}